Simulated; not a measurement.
{"formula": "Sc4Bi3As", "space_group": "Cmmm", "property": "relaxed structure and formation energy", "method": {"name": "r²SCAN+rVV10", "program": "our DFT code"}, "notes": ["A learned potential took the relaxation's first steps, and DFT finished it. No distortion of lower symmetry was looked for, except any that an order of spins or orbitals brings, so the crystal may be unstable against one.", "The values with spin–orbit coupling rest on a further run, with no atom moved. All the others leave it out. In our tests on six compounds, our DFT code and VASP differed by 0.01 eV per atom on average in the coupling's effect on the formation energy.", "The hull is built from a list of measured and predicted phases of these elements, in the same method. Most of those were relaxed by a learned potential and then loosely by DFT, which in a few left the potential's cell as it was.", "In our tests the cohesive energies of 22 transition metals missed by 0.4 eV per atom on average, and a compound carries its elements' errors in proportion.", "Without spin–orbit coupling, which lowers free atoms of Tl, Pb, Bi and Po, the cohesive energy is too high.", "The states at the Fermi level are averaged over about 0.1 eV.", "A label such as Sc1 counts that element's sites, in the structure's order.", "The formation energy is relative to hcp Sc (ferromagnetic in r²SCAN+rVV10, unlike the real metal; the moments lower that metal by about 40 meV per Sc atom), rhombohedral Bi and grey As.", "Our list of phases has no other structure of this formula, so none was compared."], "structure": {"cell": {"a": 8.313, "b": 11.714, "c": 4.12}, "sites": [["Sc", "4g", 0.2315, 0, 0], ["Sc", "4j", 0, 0.2395, 0.5], ["Bi", "2c", 0.5, 0, 0.5], ["Bi", "4e", 0.25, 0.25, 0], ["As", "2d", 0, 0, 0.5]], "relaxed_in": "r²SCAN+rVV10", "before_relaxation": {"source": "a calculated one from the Alexandria database", "space_group": "Cmmm", "cell": {"a": 8.404, "b": 11.801, "c": 4.136}, "sites": [["Sc", "4g", 0.2294, 0, 0], ["Sc", "4j", 0, 0.2386, 0.5], ["Bi", "2c", 0.5, 0, 0.5], ["Bi", "4e", 0.25, 0.25, 0], ["As", "2d", 0, 0, 0.5]]}}, "values": {"formation_energy_eV_per_atom": -1.01, "energy_above_hull_meV_per_atom": 41, "cohesive_energy_eV_per_atom": 4.45, "band_gap_eV": 0.0, "states_at_fermi_level_per_eV_per_atom": 0.17, "unenhanced_sommerfeld_coefficient_mJ_per_K2_per_mol_of_atoms": 0.39, "density_g_per_cm3": 7.3, "volume_Å3_per_atom": 25.07, "magnetic_order": "none", "formation_energy_with_spin_orbit_eV_per_atom": -0.998, "band_gap_with_spin_orbit_eV": 0.0, "states_at_fermi_level_with_spin_orbit_per_eV_per_atom": 0.17, "dimensions_of_bonding": 3, "is_polar": false, "nearest_neighbours_Å": {"Sc–As": 2.81, "Sc–Bi": 2.93}, "neighbours": {"Sc1": "2 As at 2.82 Å and 4 Bi (2 at 2.93 and 2 at 3.04 Å)", "Sc2": "1 As at 2.81 Å and 5 Bi (4 at 2.93 and 1 at 3.05 Å)", "Bi1": "6 Sc (4 at 3.04 and 2 at 3.05 Å) [octahedron, angles 85 to 95°]", "Bi2": "6 Sc at 2.93 Å [octahedron, angles 85 to 95°]", "As": "6 Sc (2 at 2.81 and 4 at 2.82 Å) [AsSc₆ octahedron, angles 86 to 94°]"}, "shortest_distances_of_other_pairs_Å": {"Sc–Sc": 3.85}, "lowest_mixture_of_other_formulas": [{"formula": "ScBi", "space_group": "P6_3/mmc", "share_of_atoms": 0.75, "formation_energy_eV_per_atom": -0.864, "structure_is_from": "our own calculations"}, {"formula": "ScAs", "space_group": "Fm-3m", "share_of_atoms": 0.25, "formation_energy_eV_per_atom": -1.612, "structure_is_from": "the Materials Project"}], "energy_above_that_mixture_meV_per_atom": 41}, "notes_on_the_results": {"notes": ["No lower state came from starting with parallel spins.", "Its electrons could fill whole bands, but these overlap the next by at least 1.27 eV."], "on_the_method": {"known_error": "On compounds with a large volume per atom in our tests, it missed measured formation enthalpies by 0.06 eV per atom and volumes by 1.7% on average. Its competing phases and elements may have used any of our builds. Put on one zero, their energies agreed within 0.13 meV per atom in nine of ten, but about one magnetic run in fifty ended in another state."}}, "run_times": {"relaxation_and_ground_state": ["The learned potential PET-MAD, first guess at the structure, which DFT may not use (8 atoms): 12 s on 4 vCPUs (Intel Xeon).", "Our DFT code, r²SCAN+rVV10 single point, 5 runs (8 atoms): from 9 s (144 k-points, light settings) to 26 s (432 k-points) on 4 vCPUs (Intel Xeon), summing to 83 s.", "Our DFT code, r²SCAN+rVV10 relaxation (8 atoms, 225 k-points, 5 steps): 12 s on 16 vCPUs (AMD EPYC).", "Our DFT code, r²SCAN+rVV10 single point with band energies (8 atoms, 240 k-points, bands at 185 k-points): 13 s on 16 vCPUs (Intel Xeon).", "Our DFT code, r²SCAN+rVV10 single point with density of states (8 atoms, 96 k-points, 768-point k-mesh for the density of states): 13 s on 16 vCPUs (Intel Xeon).", "Our DFT code, r²SCAN+rVV10+SOC single point with density of states (8 atoms, 96 k-points, 768-point k-mesh for the density of states): 35 s on 16 vCPUs (Intel Xeon).", "Together these used 26 vCPU-minutes."]}}